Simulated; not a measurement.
{"formula": "Na2PdH6", "space_group": "Fm-3m", "property": "Bader charges", "method": {"name": "r²SCAN, with Bader's analysis of the density", "program": "our DFT code", "known_error": "In our tests on over 100 crystals, our DFT code's and VASP's mean charges of an element differed by 0.01 e in the median, and by about 0.3 e at most, in perchlorates, where our DFT code's match a calculation with all the electrons."}, "notes": ["A Bader charge is not an oxidation state: in a salt it's usually smaller, and in an alloy it also counts how the atoms share the space.", "Our own script averages the atoms' charges, and gives any maximum of the density on a bond between two like atoms of a non-metal or metalloid to those atoms.", "The remaining notes are on the crystal's structure and ground state.", "The gap in r²SCAN is typically 20 to 30% too narrow, by our tests."], "structure": {"cell": {"a": 7.268}, "sites": [["Na", "8c", 0.25, 0.25, 0.25], ["Pd", "4a", 0, 0, 0], ["H", "24e", 0.2233, 0, 0]], "relaxed_in": "r²SCAN", "starting_structure": "a calculated one from the Alexandria database"}, "values": {"mean_charges_e": {"Na": 0.87, "Pd": 0.07, "H": -0.3}, "mean_basin_volumes_Å3": {"Na": 9.3, "Pd": 18.2, "H": 9.8}}, "ground_state": {"method": "r²SCAN", "program": "our DFT code", "energy_above_hull_meV_per_atom": 0, "magnetic_order": "none"}, "run_times": {"this_property": ["Our DFT code, r²SCAN single point with Bader charges (9 atoms, 432 k-points): 7 s on 4 vCPUs (Intel Xeon)."]}}